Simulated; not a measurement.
{"formula": "HfAu4", "space_group": "Pnma", "property": "electric field gradients and quadrupole couplings", "method": {"name": "r²SCAN", "program": "dft", "known_error": "These runs use's own PAW data, which differ from the ground state's."}, "notes": ["The gradients are for atoms at rest. Vzz is the tensor's principal value of largest size. A coupling is the size of eQVzz/h, for the isotope's tabulated quadrupole moment Q (Stone, IAEA, INDC(NDS)-0833, 2021). A site's number counts its element's sites in the structure's order.", "Spin–orbit coupling is left out, which can move the gradients at and beside Hf and Au. In our tests it moved some heavy elements' by next to nothing, and Bi's in Bi₂Se₃ by over half."], "caution": "Some of these results are doubtful; see the notes after them.", "values": {"sites": {"Hf": {"Vzz_1e21_V_per_m2": -3.91, "asymmetry": 0.91, "isotope": "177Hf", "quadrupole_coupling_size_MHz": 319, "highest_NQR_line_MHz": 62.3}, "Au1": {"Vzz_1e21_V_per_m2": -7.22, "asymmetry": 0.05, "Vzz_axis": "along a", "isotope": "197Au", "quadrupole_coupling_size_MHz": 95.4, "highest_NQR_line_MHz": 47.7}, "Au2": {"Vzz_1e21_V_per_m2": -7.75, "asymmetry": 0.02, "Vzz_axis": "along a", "isotope": "197Au", "quadrupole_coupling_size_MHz": 102, "highest_NQR_line_MHz": 51.2}, "Au3": {"Vzz_1e21_V_per_m2": -5.24, "asymmetry": 0.66, "Vzz_axis": "along c (towards a neighbouring Au)", "isotope": "197Au", "quadrupole_coupling_size_MHz": 69.3, "highest_NQR_line_MHz": 37.1}, "Au4": {"Vzz_1e21_V_per_m2": 5.13, "asymmetry": 0.68, "Vzz_axis": "along b", "isotope": "197Au", "quadrupole_coupling_size_MHz": 67.8, "highest_NQR_line_MHz": 36.4}}}, "structure": {"cell": {"a": 5.06, "b": 4.896, "c": 14.4}, "sites": [["Hf", "4c", 0.1554, 0.25, 0.0987], ["Au", "4c", 0.1573, 0.25, 0.9003], ["Au", "4c", 0.1563, 0.25, 0.2983], ["Au", "4c", 0.1604, 0.25, 0.4988], ["Au", "4c", 0.1757, 0.25, 0.6956]], "relaxed_in": "r²SCAN", "starting_structure": "a calculated one from the Open Quantum Materials Database"}, "ground_state": {"method": "r²SCAN", "program": "dft", "energy_above_hull_meV_per_atom": 0, "magnetic_order": "none"}, "notes_on_the_results": {"notes": ["By Löwdin's projections in the DFT code, Au1's d orbitals hold 9.63 electrons, and dxy + dx²−y² − (dxz + dyz)/2 − dz² is −0.02, with z along the axis of Vzz; Au2's d orbitals hold 9.63 electrons, and dxy + dx²−y² − (dxz + dyz)/2 − dz² is +0.04, with z along the axis of Vzz; Au3's d orbitals hold 9.60 electrons, and dxy + dx²−y² − (dxz + dyz)/2 − dz² is −0.01, with z along the axis of Vzz. These counts move charge from anions to cations, so they compare only between sites with like neighbours, and to about 0.03 electron. A positive imbalance makes Vzz more positive, but uneven p orbitals, which aren't counted, often outweigh it.", "The gradient at Au1, Au2, Au3 and Au4 is less sure than the known error says. Those of linear gold(I) were 11 to 38% too small, and those of square-planar gold(III) up to 1.9 mm/s off, most of all where the measured one is near zero.", "At Hf, a coarser mesh of k-points may change the gradient by up to a quarter, or by 0.04 × 10²¹ V/m² where it is small.", "Where the asymmetry is near 1, Vzz's sign and axis say little."]}, "run_times": {"this_property": ["r²SCAN single point with electric field gradients (20 atoms, 540 k-points): 47 s on 16 vCPUs (Intel Xeon).", "r²SCAN single point with electric field gradients on a coarser k-mesh as a check (20 atoms, 270 k-points): 5.0 min on 4 vCPUs (Intel Xeon).", "r²SCAN single point (20 atoms, 270 k-points): 48 s on 16 vCPUs (AMD EPYC).", "Together these used 45 vCPU-minutes."]}}